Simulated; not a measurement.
{"formula": "Y3Mg2RuIr2Zn", "space_group": "Amm2", "property": "Mössbauer parameters", "of": {"nucleus": "99Ru"}, "method": {"name": "r²SCAN", "program": "dft", "known_error": "In our tests its isomer shifts missed 11 measured ones by 0.06 mm/s on average, of a range of 1.9."}, "notes": ["The parameters are for atoms at rest. Velocities are for the γ ray of 89.4 keV. The coupling is eQVzz, for the excited level's tabulated quadrupole moment Q of +231 mb (Stone, IAEA, INDC(NDS)-0833, 2021).", "The isomer shift is against Ru metal, from the density at the nucleus by a straight line that is fitted to the measured shifts of 11 sites. Four of those are complex ions, which we calculated in salts of our own choice. We haven't compared this nucleus's calculated couplings with measured ones.", "Spin–orbit coupling is left out, which can move the gradients at and beside Ir. In our tests it moved some heavy elements' by next to nothing, and Bi's in Bi₂Se₃ by over half."], "structure": {"cell": {"a": 4.01, "b": 12.437, "c": 7.157}, "sites": [["Y", "2a", 0, 0, 0], ["Y", "4d", 0, 0.2017, 0.3691], ["Mg", "4e", 0.5, 0.1211, 0.6977], ["Ru", "2a", 0, 0, 0.5606], ["Ir", "4e", 0.5, 0.1657, 0.0756], ["Zn", "2b", 0.5, 0, 0.3336]], "relaxed_in": "r²SCAN", "starting_structure": "a calculated one from the Open Quantum Materials Database"}, "values": {"sites": {"Ru": {"isomer_shift_mm_per_s": -0.14, "quadrupole_coupling_mm_per_s": 0.28, "Vzz_1e21_V_per_m2": 3.66, "asymmetry": 0.61, "Vzz_axis": "along b"}}}, "ground_state": {"method": "r²SCAN", "program": "dft", "energy_above_hull_meV_per_atom": 39, "magnetic_order": "none"}, "notes_on_the_results": {"notes": ["By Löwdin's projections, Ru's d orbitals hold 8.11 electrons, and dxy + dx²−y² − (dxz + dyz)/2 − dz² is −0.02, with z along the axis of Vzz. These counts move charge from anions to cations, so they compare only between sites with like neighbours, and to about 0.03 electron. A positive imbalance makes Vzz more positive, but uneven p orbitals, which aren't counted, often outweigh it."]}, "run_times": {"this_property": ["r²SCAN single point with electric field gradients, 2 runs (9 atoms): 22 s (1,080 k-points) and 36 s (2,448 k-points) on 16 vCPUs (AMD EPYC).", "r²SCAN single point (9 atoms, 528 k-points): 54 s on 4 vCPUs (AMD EPYC).", "Together these used 19 vCPU-minutes."]}}